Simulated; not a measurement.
{"material": "amorphous Ta₀.₉Sn₀.₁O₂.₄₅ on GaN", "family": "amorphous insulators on GaN and silicon carbide", "design": {"channel": "GaN", "host": "Ta", "guest": "Sn", "share": 0.1, "nitrogen": 0}, "what": "one periodic stack of amorphous Ta₀.₉Sn₀.₁O₂.₄₅ and GaN(0001), with two interfaces", "formula": "Ga120Sn3Ta28H18N120O85", "method": "Quenched from the melt with the learned potential PET-MAD, and partly relaxed in r²SCAN with the channel's inner planes held. The barriers use this stack's line-up, HSE06 edges for the channel, and dielectric-dependent PBE0 edges for the vibrating glass. The channel is two mirrored halves, whose backs are capped with hydrogen and face each other across a gap.", "check_against_measurements": {"summary": "Barriers for holes were compared with 18 photoemission values from three groups, mostly of simple oxides on GaN. A change of insulator within one group's values was 0.63 eV off, against 1.03 eV for predicting no change, but among the metal oxides alone it was hardly better than predicting no change. Barriers for electrons failed the same check (1.6 eV off, no better than no change), and oxynitrides, the interface's own dipole and the other properties are unchecked.", "properties": {"barrier for holes": {"bar": "missed, with an error in a change of 0.63 eV, where 0.5 was allowed and predicting no change gives 1.03", "least_change_taken_as_resolved": "0.65 eV"}}, "failed": {"barrier for electrons": "an error in a change of 1.63 eV, against a bar of 0.50 and 1.60 for predicting no change"}}, "known_limit": "Against 12 measured cases on GaN and SiC, ten of this method's conduction edges were within about 0.8 eV, as often high as low. MgO's was about 3 eV too low, and that of an oxide of Al and Ti 1.5 eV too high. So a change in the barrier for electrons between insulators was no better than predicting none.", "caveats": ["By our own rule, a cell is partly crystallised if its cations' strongest Bragg peak is over half a perfect crystal's. Glassy ones have 0.15 to 0.4 of it, and some lie between.", "The hybrid's gaps of these glasses can miss those of real films by about 2 eV either way. Silica's is 9.9 eV against a measured 8.9 (Afanas'ev and Stesmans, 2000), and MgO's barriers on GaN are 2.3 eV for holes and 0.1 for electrons, against a measured 1.2 and 2.8 (Supardan and colleagues, 2019)."], "against_photoemission": "This very pair wasn't compared. In the check's Ta₂O₅ on GaN, the insulator's conduction edge over the channel's valence edge is 0.78 eV above one group's measured value, and the barrier for holes is 0.44 eV above one group's measured value. This design may miss by another amount.", "quench_ps": 13.8, "partly_crystallised": false, "strongest_bragg_peak_of_the_cations": 0.205, "barriers_ev": {"electrons": 1.473, "holes": 1.033}, "r2scan_gap_at_one_k_point_ev": 2.337, "largest_force_left_ev_angstrom": 0.07, "structure_from_learned_potential": {"lattice_angstrom": [[9.567, 5.524, 0.0], [-9.567, 5.524, 0.0], [0.0, 0.0, 47.101]], "sites_fractional": [["Ga", 0.0011, 0.4981, 0.5927], ["Ga", 0.1643, 0.8296, 0.5958], ["Ga", 0.0005, 0.0032, 0.5958], ["Ga", 0.165, 0.3339, 0.5952], ["Ga", 0.3328, 0.6671, 0.5944], ["Ga", 0.3411, 0.171, 0.5971], ["Ga", 0.496, 0.4994, 0.5963], ["Ga", 0.6634, 0.8322, 0.5957], ["Ga", 0.4997, 0.9984, 0.5958], ["Ga", 0.6712, 0.3368, 0.5942], ["Ga", 0.8323, 0.6668, 0.5956], ["Ga", 0.8353, 0.1705, 0.5959], ["N", 0.1665, 0.6669, 0.5807], ["N", 0.3319, 0.9994, 0.5834], ["N", 0.1722, 0.1677, 0.583], ["N", 0.3314, 0.5, 0.5816], ["N", 0.4988, 0.834, 0.5818], ["N", 0.5037, 0.3368, 0.5823], ["N", 0.6645, 0.6655, 0.5828], ["N", 0.8311, 0.0005, 0.5828], ["N", 0.6662, 0.1653, 0.5823], ["N", 0.8363, 0.5042, 0.5812], ["N", 0.9995, 0.8354, 0.5831], ["N", 0.9996, 0.3311, 0.5804], ["Ga", 0.167, 0.667, 0.5399], ["Ga", 0.3331, 0.0001, 0.5412], ["Ga", 0.168, 0.1669, 0.5411], ["Ga", 0.3331, 0.4999, 0.5405], ["Ga", 0.4999, 0.8335, 0.5404], ["Ga", 0.5002, 0.3339, 0.5407], ["Ga", 0.666, 0.6662, 0.541], ["Ga", 0.8328, 0.0001, 0.5409], ["Ga", 0.6669, 0.1662, 0.5406], ["Ga", 0.8337, 0.5009, 0.54], ["Ga", 0.0, 0.8336, 0.541], ["Ga", 0.0, 0.3326, 0.5398], ["N", 0.0, 0.5, 0.527], ["N", 0.1667, 0.8333, 0.527], ["N", 0.0, 0.0, 0.527], ["N", 0.1667, 0.3333, 0.527], ["N", 0.3333, 0.6667, 0.527], ["N", 0.3333, 0.1667, 0.527], ["N", 0.5, 0.5, 0.527], ["N", 0.6667, 0.8333, 0.527], ["N", 0.5, 0.0, 0.527], ["N", 0.6667, 0.3333, 0.527], ["N", 0.8333, 0.6667, 0.527], ["N", 0.8333, 0.1667, 0.527], ["Ga", 0.0, 0.5, 0.4854], ["Ga", 0.1667, 0.8333, 0.4854], ["Ga", 0.0, 0.0, 0.4854], ["Ga", 0.1667, 0.3333, 0.4854], ["Ga", 0.3333, 0.6667, 0.4854], ["Ga", 0.3333, 0.1667, 0.4854], ["Ga", 0.5, 0.5, 0.4854], ["Ga", 0.6667, 0.8333, 0.4854], ["Ga", 0.5, 0.0, 0.4854], ["Ga", 0.6667, 0.3333, 0.4854], ["Ga", 0.8333, 0.6667, 0.4854], ["Ga", 0.8333, 0.1667, 0.4854], ["N", 0.1667, 0.6667, 0.4718], ["N", 0.3333, 1.0, 0.4718], ["N", 0.1667, 0.1667, 0.4718], ["N", 0.3333, 0.5, 0.4718], ["N", 0.5, 0.8333, 0.4718], ["N", 0.5, 0.3333, 0.4718], ["N", 0.6667, 0.6667, 0.4718], ["N", 0.8333, 1.0, 0.4718], ["N", 0.6667, 0.1667, 0.4718], ["N", 0.8333, 0.5, 0.4718], ["N", 0.0, 0.8333, 0.4718], ["N", 1.0, 0.3333, 0.4718], ["Ga", 0.1667, 0.6667, 0.4303], ["Ga", 0.3333, 1.0, 0.4303], ["Ga", 0.1667, 0.1667, 0.4303], ["Ga", 0.3333, 0.5, 0.4303], ["Ga", 0.5, 0.8333, 0.4303], ["Ga", 0.5, 0.3333, 0.4303], ["Ga", 0.6667, 0.6667, 0.4303], ["Ga", 0.8333, 1.0, 0.4303], ["Ga", 0.6667, 0.1667, 0.4303], ["Ga", 0.8333, 0.5, 0.4303], ["Ga", 0.0, 0.8333, 0.4303], ["Ga", 1.0, 0.3333, 0.4303], ["N", 0.0, 0.5, 0.4167], ["N", 0.1667, 0.8333, 0.4167], ["N", 0.0, 0.0, 0.4167], ["N", 0.1667, 0.3333, 0.4167], ["N", 0.3333, 0.6667, 0.4167], ["N", 0.3333, 0.1667, 0.4167], ["N", 0.5, 0.5, 0.4167], ["N", 0.6667, 0.8333, 0.4167], ["N", 0.5, 0.0, 0.4167], ["N", 0.6667, 0.3333, 0.4167], ["N", 0.8333, 0.6667, 0.4167], ["N", 0.8333, 0.1667, 0.4167], ["Ga", 0.0, 0.5, 0.3751], ["Ga", 0.1667, 0.8333, 0.3751], ["Ga", 0.0, 0.0, 0.3751], ["Ga", 0.1667, 0.3333, 0.3751], ["Ga", 0.3333, 0.6667, 0.3751], ["Ga", 0.3333, 0.1667, 0.3751], ["Ga", 0.5, 0.5, 0.3751], ["Ga", 0.6667, 0.8333, 0.3751], ["Ga", 0.5, 0.0, 0.3751], ["Ga", 0.6667, 0.3333, 0.3751], ["Ga", 0.8333, 0.6667, 0.3751], ["Ga", 0.8333, 0.1667, 0.3751], ["N", 0.1667, 0.6667, 0.3615], ["N", 0.3333, 1.0, 0.3615], ["N", 0.1667, 0.1667, 0.3615], ["N", 0.3333, 0.5, 0.3615], ["N", 0.5, 0.8333, 0.3615], ["N", 0.5, 0.3333, 0.3615], ["N", 0.6667, 0.6667, 0.3615], ["N", 0.8333, 1.0, 0.3615], ["N", 0.6667, 0.1667, 0.3615], ["N", 0.8333, 0.5, 0.3615], ["N", 0.0, 0.8333, 0.3615], ["N", 1.0, 0.3333, 0.3615], ["H", 0.3333, 1.0, 0.3399], ["H", 0.1667, 0.1667, 0.3399], ["H", 0.3333, 0.5, 0.3399], ["H", 0.5, 0.8333, 0.3399], ["H", 0.6667, 0.6667, 0.3399], ["H", 0.6667, 0.1667, 0.3399], ["H", 0.8333, 0.5, 0.3399], ["H", 0.0, 0.8333, 0.3399], ["H", 1.0, 0.3333, 0.3399], ["Ga", 0.9989, 0.5029, 0.9986], ["Ga", 0.1666, 0.8323, 0.9998], ["Ga", 0.0008, 0.0006, 0.0009], ["Ga", 0.1631, 0.3324, 0.9983], ["Ga", 0.3344, 0.669, 0.0007], ["Ga", 0.3313, 0.1656, 0.9992], ["Ga", 0.5026, 0.4992, 0.0021], ["Ga", 0.6686, 0.8336, 0.0008], ["Ga", 0.4998, 0.0019, 0.001], ["Ga", 0.663, 0.3305, 0.0], ["Ga", 0.8378, 0.6687, 0.002], ["Ga", 0.8339, 0.1657, 0.0017], ["N", 0.1656, 0.6659, 0.0137], ["N", 0.3314, 0.9994, 0.0139], ["N", 0.1677, 0.1698, 0.0136], ["N", 0.3326, 0.4996, 0.0122], ["N", 0.5027, 0.8357, 0.0138], ["N", 0.4968, 0.3297, 0.0141], ["N", 0.6691, 0.6672, 0.0149], ["N", 0.834, 0.9979, 0.0146], ["N", 0.6669, 0.1663, 0.014], ["N", 0.8301, 0.4969, 0.0133], ["N", 0.0033, 0.8353, 0.0143], ["N", 0.0001, 0.338, 0.0133], ["Ga", 0.1661, 0.6665, 0.0549], ["Ga", 0.3327, 0.9999, 0.055], ["Ga", 0.1674, 0.1676, 0.0548], ["Ga", 0.3326, 0.4995, 0.0546], ["Ga", 0.5007, 0.8339, 0.0552], ["Ga", 0.4994, 0.3321, 0.0552], ["Ga", 0.6674, 0.6671, 0.0557], ["Ga", 0.8335, 0.9993, 0.0555], ["Ga", 0.6667, 0.1666, 0.0552], ["Ga", 0.833, 0.4991, 0.0549], ["Ga", 0.001, 0.834, 0.0554], ["Ga", 0.0007, 0.3348, 0.0547], ["N", 0.0, 0.5, 0.0687], ["N", 0.1667, 0.8333, 0.0687], ["N", 0.0, 0.0, 0.0687], ["N", 0.1667, 0.3333, 0.0687], ["N", 0.3333, 0.6667, 0.0687], ["N", 0.3333, 0.1667, 0.0687], ["N", 0.5, 0.5, 0.0687], ["N", 0.6667, 0.8333, 0.0687], ["N", 0.5, 0.0, 0.0687], ["N", 0.6667, 0.3333, 0.0687], ["N", 0.8333, 0.6667, 0.0687], ["N", 0.8333, 0.1667, 0.0687], ["Ga", 0.0, 0.5, 0.1103], ["Ga", 0.1667, 0.8333, 0.1103], ["Ga", 0.0, 0.0, 0.1103], ["Ga", 0.1667, 0.3333, 0.1103], ["Ga", 0.3333, 0.6667, 0.1103], ["Ga", 0.3333, 0.1667, 0.1103], ["Ga", 0.5, 0.5, 0.1103], ["Ga", 0.6667, 0.8333, 0.1103], ["Ga", 0.5, 0.0, 0.1103], ["Ga", 0.6667, 0.3333, 0.1103], ["Ga", 0.8333, 0.6667, 0.1103], ["Ga", 0.8333, 0.1667, 0.1103], ["N", 0.1667, 0.6667, 0.1239], ["N", 0.3333, 1.0, 0.1239], ["N", 0.1667, 0.1667, 0.1239], ["N", 0.3333, 0.5, 0.1239], ["N", 0.5, 0.8333, 0.1239], ["N", 0.5, 0.3333, 0.1239], ["N", 0.6667, 0.6667, 0.1239], ["N", 0.8333, 1.0, 0.1239], ["N", 0.6667, 0.1667, 0.1239], ["N", 0.8333, 0.5, 0.1239], ["N", 0.0, 0.8333, 0.1239], ["N", 1.0, 0.3333, 0.1239], ["Ga", 0.1667, 0.6667, 0.1654], ["Ga", 0.3333, 1.0, 0.1654], ["Ga", 0.1667, 0.1667, 0.1654], ["Ga", 0.3333, 0.5, 0.1654], ["Ga", 0.5, 0.8333, 0.1654], ["Ga", 0.5, 0.3333, 0.1654], ["Ga", 0.6667, 0.6667, 0.1654], ["Ga", 0.8333, 1.0, 0.1654], ["Ga", 0.6667, 0.1667, 0.1654], ["Ga", 0.8333, 0.5, 0.1654], ["Ga", 0.0, 0.8333, 0.1654], ["Ga", 1.0, 0.3333, 0.1654], ["N", 0.0, 0.5, 0.179], ["N", 0.1667, 0.8333, 0.179], ["N", 0.0, 0.0, 0.179], ["N", 0.1667, 0.3333, 0.179], ["N", 0.3333, 0.6667, 0.179], ["N", 0.3333, 0.1667, 0.179], ["N", 0.5, 0.5, 0.179], ["N", 0.6667, 0.8333, 0.179], ["N", 0.5, 0.0, 0.179], ["N", 0.6667, 0.3333, 0.179], ["N", 0.8333, 0.6667, 0.179], ["N", 0.8333, 0.1667, 0.179], ["Ga", 0.0, 0.5, 0.2206], ["Ga", 0.1667, 0.8333, 0.2206], ["Ga", 0.0, 0.0, 0.2206], ["Ga", 0.1667, 0.3333, 0.2206], ["Ga", 0.3333, 0.6667, 0.2206], ["Ga", 0.3333, 0.1667, 0.2206], ["Ga", 0.5, 0.5, 0.2206], ["Ga", 0.6667, 0.8333, 0.2206], ["Ga", 0.5, 0.0, 0.2206], ["Ga", 0.6667, 0.3333, 0.2206], ["Ga", 0.8333, 0.6667, 0.2206], ["Ga", 0.8333, 0.1667, 0.2206], ["N", 0.1667, 0.6667, 0.2342], ["N", 0.3333, 1.0, 0.2342], ["N", 0.1667, 0.1667, 0.2342], ["N", 0.3333, 0.5, 0.2342], ["N", 0.5, 0.8333, 0.2342], ["N", 0.5, 0.3333, 0.2342], ["N", 0.6667, 0.6667, 0.2342], ["N", 0.8333, 1.0, 0.2342], ["N", 0.6667, 0.1667, 0.2342], ["N", 0.8333, 0.5, 0.2342], ["N", 0.0, 0.8333, 0.2342], ["N", 1.0, 0.3333, 0.2342], ["H", 0.3333, 1.0, 0.2558], ["H", 0.1667, 0.1667, 0.2558], ["H", 0.3333, 0.5, 0.2558], ["H", 0.5, 0.8333, 0.2558], ["H", 0.6667, 0.6667, 0.2558], ["H", 0.6667, 0.1667, 0.2558], ["H", 0.8333, 0.5, 0.2558], ["H", 0.0, 0.8333, 0.2558], ["H", 1.0, 0.3333, 0.2558], ["O", 0.9261, 0.2668, 0.9115], ["Ta", 0.4811, 0.1217, 0.6602], ["Ta", 0.5427, 0.5483, 0.7919], ["O", 0.6303, 0.2946, 0.9617], ["Ta", 1.0, 0.1586, 0.6604], ["O", 0.7137, 0.3435, 0.632], ["O", 0.7611, 0.3815, 0.7716], ["O", 0.1187, 0.1325, 0.9145], ["O", 0.4142, 0.751, 0.7752], ["O", 0.2621, 0.8417, 0.7983], ["O", 0.3987, 0.1903, 0.6356], ["Ta", 0.7318, 0.0203, 0.7615], ["O", 0.3104, 0.6617, 0.6334], ["O", 0.5362, 0.3841, 0.7979], ["O", 0.9902, 0.0294, 0.6343], ["Sn", 0.5057, 0.6736, 0.8569], ["Ta", 0.6777, 0.9901, 0.8967], ["O", 0.93, 0.5357, 0.675], ["O", 0.6828, 0.4888, 0.6879], ["O", 0.498, 0.5389, 0.7538], ["O", 0.8996, 0.9197, 0.7522], ["O", 0.1509, 0.3226, 0.6341], ["O", 0.1387, 0.5374, 0.7976], ["O", 0.0734, 0.4123, 0.8695], ["O", 0.1523, 0.2833, 0.7343], ["Ta", 0.6786, 0.6586, 0.9443], ["O", 0.1997, 0.7326, 0.6905], ["O", 0.3427, 0.7097, 0.9627], ["O", 0.3374, 0.0206, 0.6859], ["O", 0.0047, 0.4662, 0.741], ["O", 0.4759, 0.0062, 0.9617], ["O", 0.3447, 0.6011, 0.8833], ["O", 0.8691, 0.2107, 0.6352], ["Ta", 0.8787, 0.3447, 0.8785], ["O", 0.9454, 0.6266, 0.7863], ["O", 0.1978, 0.2412, 0.6767], ["O", 0.7656, 0.133, 0.8651], ["O", 0.1904, 0.7174, 0.9145], ["O", 0.4208, 0.5713, 0.8168], ["O", 0.3244, 0.8852, 0.7378], ["Ta", 0.0329, 0.0856, 0.731], ["O", 0.0295, 0.839, 0.9173], ["O", 0.4949, 0.8656, 0.9135], ["Ta", 0.9526, 0.4564, 0.7786], ["Ta", 0.582, 0.4844, 0.7222], ["O", 0.5836, 0.6141, 0.9096], ["O", 0.0244, 0.0171, 0.9619], ["O", 0.3603, 0.1133, 0.7787], ["O", 0.7304, 0.6955, 0.7929], ["O", 0.0651, 0.7816, 0.7421], ["O", 0.7304, 0.3927, 0.8776], ["O", 0.9752, 0.5321, 0.899], ["Ta", 0.305, 0.7047, 0.809], ["O", 0.4952, 0.8229, 0.6942], ["O", 0.4497, 0.4777, 0.6343], ["Ta", 0.5079, 0.1771, 0.9342], ["O", 0.6254, 0.8127, 0.634], ["O", 0.0076, 0.8108, 0.687], ["O", 0.8708, 0.357, 0.8383], ["O", 0.7305, 0.747, 0.6848], ["Ta", 0.7674, 0.1704, 0.8219], ["O", 0.5344, 0.3153, 0.7364], ["Sn", 0.12, 0.4249, 0.7159], ["Ta", 0.1569, 0.0128, 0.9345], ["O", 0.5467, 0.5082, 0.964], ["O", 0.1484, 0.7855, 0.6344], ["O", 0.4512, 0.7959, 0.836], ["O", 0.8945, 0.2634, 0.7913], ["O", 0.6706, 0.8041, 0.9621], ["O", 0.2182, 0.512, 0.6776], ["O", 0.7873, 0.5855, 0.9168], ["Ta", 0.2176, 0.9365, 0.771], ["O", 0.8447, 0.1429, 0.9641], ["O", 0.8842, 0.135, 0.7391], ["O", 0.6607, 0.8486, 0.8729], ["O", 0.9911, 0.5394, 0.9603], ["O", 0.328, 0.0074, 0.9191], ["O", 0.4384, 0.4705, 0.6957], ["Ta", 0.9872, 0.6555, 0.9319], ["O", 0.0116, 0.4864, 0.6321], ["O", 0.7643, 0.6235, 0.7383], ["O", 0.187, 0.6847, 0.847], ["O", 0.8233, 0.6619, 0.635], ["Ta", 0.42, 0.7794, 0.7346], ["O", 0.6137, 0.0907, 0.7583], ["Ta", 0.8899, 0.7443, 0.7677], ["O", 0.1793, 0.0331, 0.7328], ["Ta", 0.3513, 0.8424, 0.938], ["O", 0.1278, 0.312, 0.9598], ["O", 0.295, 0.5968, 0.7296], ["O", 0.6607, 0.2203, 0.6791], ["Ta", 0.1765, 0.5998, 0.8801], ["O", 0.6242, 0.1361, 0.9119], ["Ta", 0.8367, 0.3414, 0.6596], ["Ta", 0.8351, 0.6535, 0.6733], ["O", 0.989, 0.0443, 0.6941], ["O", 0.9683, 0.3062, 0.6843], ["Ta", 0.9818, 0.1742, 0.9375], ["O", 0.622, 0.8532, 0.7417], ["O", 0.3263, 0.1487, 0.9598], ["O", 0.8159, 0.9967, 0.9181], ["O", 0.788, 0.0329, 0.6728], ["Sn", 0.565, 0.238, 0.7751], ["Ta", 0.6307, 0.4779, 0.8904], ["Ta", 0.6513, 0.8529, 0.6722], ["O", 0.5834, 0.5416, 0.8571], ["Ta", 0.1577, 0.6432, 0.6537], ["O", 0.8554, 0.687, 0.9624], ["Ta", 0.3174, 0.4213, 0.6634], ["Ta", 0.1733, 0.8734, 0.7077], ["O", 0.5001, 0.0027, 0.636], ["O", 0.0565, 0.9065, 0.7886], ["O", 0.6078, 0.1674, 0.8131], ["O", 0.1642, 0.8317, 0.96], ["O", 0.4992, 0.3155, 0.9096], ["O", 0.7432, 0.0028, 0.802]]}, "structure_after_r2scan": {"lattice_angstrom": [[9.567, 5.524, 0.0], [-9.567, 5.524, 0.0], [0.0, 0.0, 47.101]], "sites_fractional": [["Ga", 0.9998, 0.4962, 0.5929], ["Ga", 0.1667, 0.8287, 0.5953], ["Ga", 0.0005, 0.0024, 0.5959], ["Ga", 0.1643, 0.3326, 0.5942], ["Ga", 0.3303, 0.6605, 0.5957], ["Ga", 0.3394, 0.1694, 0.5962], ["Ga", 0.4956, 0.4967, 0.5952], ["Ga", 0.6624, 0.8298, 0.5961], ["Ga", 0.4992, 0.9975, 0.5961], ["Ga", 0.6681, 0.3332, 0.5952], ["Ga", 0.8334, 0.6662, 0.5959], ["Ga", 0.8342, 0.1696, 0.5961], ["N", 0.1668, 0.6637, 0.5808], ["N", 0.3327, 0.9981, 0.5828], ["N", 0.1706, 0.1664, 0.5825], ["N", 0.3309, 0.498, 0.5808], ["N", 0.496, 0.8301, 0.5827], ["N", 0.5036, 0.3348, 0.5816], ["N", 0.6658, 0.6648, 0.5828], ["N", 0.83, 0.999, 0.5831], ["N", 0.6659, 0.164, 0.5822], ["N", 0.8335, 0.501, 0.5818], ["N", 0.0007, 0.8346, 0.5832], ["N", 0.9976, 0.3296, 0.5802], ["Ga", 0.1673, 0.6664, 0.5401], ["Ga", 0.3335, 1.0, 0.541], ["Ga", 0.1678, 0.1668, 0.5409], ["Ga", 0.3329, 0.5, 0.5401], ["Ga", 0.4991, 0.8329, 0.5409], ["Ga", 0.5006, 0.3337, 0.5405], ["Ga", 0.6664, 0.6662, 0.541], ["Ga", 0.8326, 0.0002, 0.5411], ["Ga", 0.6668, 0.1662, 0.5408], ["Ga", 0.833, 0.5002, 0.5404], ["Ga", 0.0003, 0.8337, 0.541], ["Ga", 0.9996, 0.3325, 0.5397], ["N", 0.0, 0.5, 0.527], ["N", 0.1667, 0.8333, 0.527], ["N", 0.0, 0.0, 0.527], ["N", 0.1667, 0.3333, 0.527], ["N", 0.3333, 0.6667, 0.527], ["N", 0.3333, 0.1667, 0.527], ["N", 0.5, 0.5, 0.527], ["N", 0.6667, 0.8333, 0.527], ["N", 0.5, 0.0, 0.527], ["N", 0.6667, 0.3333, 0.527], ["N", 0.8333, 0.6667, 0.527], ["N", 0.8333, 0.1667, 0.527], ["Ga", 0.0, 0.5, 0.4854], ["Ga", 0.1667, 0.8333, 0.4854], ["Ga", 0.0, 0.0, 0.4854], ["Ga", 0.1667, 0.3333, 0.4854], ["Ga", 0.3333, 0.6667, 0.4854], ["Ga", 0.3333, 0.1667, 0.4854], ["Ga", 0.5, 0.5, 0.4854], ["Ga", 0.6667, 0.8333, 0.4854], ["Ga", 0.5, 0.0, 0.4854], ["Ga", 0.6667, 0.3333, 0.4854], ["Ga", 0.8333, 0.6667, 0.4854], ["Ga", 0.8333, 0.1667, 0.4854], ["N", 0.1667, 0.6667, 0.4718], ["N", 0.3333, 1.0, 0.4718], ["N", 0.1667, 0.1667, 0.4718], ["N", 0.3333, 0.5, 0.4718], ["N", 0.5, 0.8333, 0.4718], ["N", 0.5, 0.3333, 0.4718], ["N", 0.6667, 0.6667, 0.4718], ["N", 0.8333, 1.0, 0.4718], ["N", 0.6667, 0.1667, 0.4718], ["N", 0.8333, 0.5, 0.4718], ["N", 0.0, 0.8333, 0.4718], ["N", 1.0, 0.3333, 0.4718], ["Ga", 0.1667, 0.6667, 0.4303], ["Ga", 0.3333, 1.0, 0.4303], ["Ga", 0.1667, 0.1667, 0.4303], ["Ga", 0.3333, 0.5, 0.4303], ["Ga", 0.5, 0.8333, 0.4303], ["Ga", 0.5, 0.3333, 0.4303], ["Ga", 0.6667, 0.6667, 0.4303], ["Ga", 0.8333, 1.0, 0.4303], ["Ga", 0.6667, 0.1667, 0.4303], ["Ga", 0.8333, 0.5, 0.4303], ["Ga", 0.0, 0.8333, 0.4303], ["Ga", 1.0, 0.3333, 0.4303], ["N", 0.0, 0.5, 0.4167], ["N", 0.1667, 0.8333, 0.4167], ["N", 0.0, 0.0, 0.4167], ["N", 0.1667, 0.3333, 0.4167], ["N", 0.3333, 0.6667, 0.4167], ["N", 0.3333, 0.1667, 0.4167], ["N", 0.5, 0.5, 0.4167], ["N", 0.6667, 0.8333, 0.4167], ["N", 0.5, 0.0, 0.4167], ["N", 0.6667, 0.3333, 0.4167], ["N", 0.8333, 0.6667, 0.4167], ["N", 0.8333, 0.1667, 0.4167], ["Ga", 0.0, 0.5, 0.3751], ["Ga", 0.1667, 0.8333, 0.3751], ["Ga", 0.0, 0.0, 0.3751], ["Ga", 0.1667, 0.3333, 0.3751], ["Ga", 0.3333, 0.6667, 0.3751], ["Ga", 0.3333, 0.1667, 0.3751], ["Ga", 0.5, 0.5, 0.3751], ["Ga", 0.6667, 0.8333, 0.3751], ["Ga", 0.5, 0.0, 0.3751], ["Ga", 0.6667, 0.3333, 0.3751], ["Ga", 0.8333, 0.6667, 0.3751], ["Ga", 0.8333, 0.1667, 0.3751], ["N", 0.1667, 0.6667, 0.3615], ["N", 0.3333, 1.0, 0.3615], ["N", 0.1667, 0.1667, 0.3615], ["N", 0.3333, 0.5, 0.3615], ["N", 0.5, 0.8333, 0.3615], ["N", 0.5, 0.3333, 0.3615], ["N", 0.6667, 0.6667, 0.3615], ["N", 0.8333, 1.0, 0.3615], ["N", 0.6667, 0.1667, 0.3615], ["N", 0.8333, 0.5, 0.3615], ["N", 0.0, 0.8333, 0.3615], ["N", 1.0, 0.3333, 0.3615], ["H", 0.3333, 1.0, 0.3399], ["H", 0.1667, 0.1667, 0.3399], ["H", 0.3333, 0.5, 0.3399], ["H", 0.5, 0.8333, 0.3399], ["H", 0.6667, 0.6667, 0.3399], ["H", 0.6667, 0.1667, 0.3399], ["H", 0.8333, 0.5, 0.3399], ["H", 0.0, 0.8333, 0.3399], ["H", 1.0, 0.3333, 0.3399], ["Ga", 0.9996, 0.5045, 0.9985], ["Ga", 0.1678, 0.8342, 0.9997], ["Ga", 0.0014, 0.0019, 0.0007], ["Ga", 0.1626, 0.3332, 0.9976], ["Ga", 0.3348, 0.6707, 0.0005], ["Ga", 0.3318, 0.1672, 0.9993], ["Ga", 0.5036, 0.5007, 0.0016], ["Ga", 0.6694, 0.8352, 0.001], ["Ga", 0.5003, 0.0033, 0.0008], ["Ga", 0.6639, 0.332, 0.0001], ["Ga", 0.8387, 0.6703, 0.002], ["Ga", 0.8343, 0.1669, 0.0012], ["N", 0.1664, 0.6675, 0.0136], ["N", 0.3324, 0.0012, 0.0139], ["N", 0.1679, 0.1712, 0.0133], ["N", 0.3329, 0.5006, 0.0117], ["N", 0.503, 0.837, 0.0137], ["N", 0.4976, 0.3314, 0.014], ["N", 0.67, 0.6685, 0.0149], ["N", 0.8353, 0.9999, 0.0145], ["N", 0.6676, 0.1674, 0.0138], ["N", 0.8313, 0.4987, 0.0133], ["N", 0.0045, 0.8372, 0.0142], ["N", 0.0006, 0.3391, 0.0129], ["Ga", 0.1661, 0.6667, 0.0549], ["Ga", 0.3328, 0.0002, 0.055], ["Ga", 0.1673, 0.1679, 0.0546], ["Ga", 0.3325, 0.4994, 0.0543], ["Ga", 0.5006, 0.8342, 0.0551], ["Ga", 0.4994, 0.3324, 0.0551], ["Ga", 0.6674, 0.6672, 0.0557], ["Ga", 0.8337, 0.9997, 0.0554], ["Ga", 0.6668, 0.1667, 0.0551], ["Ga", 0.8332, 0.4993, 0.0549], ["Ga", 0.0012, 0.8344, 0.0554], ["Ga", 0.0007, 0.3348, 0.0545], ["N", 0.0, 0.5, 0.0687], ["N", 0.1667, 0.8333, 0.0687], ["N", 0.0, 0.0, 0.0687], ["N", 0.1667, 0.3333, 0.0687], ["N", 0.3333, 0.6667, 0.0687], ["N", 0.3333, 0.1667, 0.0687], ["N", 0.5, 0.5, 0.0687], ["N", 0.6667, 0.8333, 0.0687], ["N", 0.5, 0.0, 0.0687], ["N", 0.6667, 0.3333, 0.0687], ["N", 0.8333, 0.6667, 0.0687], ["N", 0.8333, 0.1667, 0.0687], ["Ga", 0.0, 0.5, 0.1103], ["Ga", 0.1667, 0.8333, 0.1103], ["Ga", 0.0, 0.0, 0.1103], ["Ga", 0.1667, 0.3333, 0.1103], ["Ga", 0.3333, 0.6667, 0.1103], ["Ga", 0.3333, 0.1667, 0.1103], ["Ga", 0.5, 0.5, 0.1103], ["Ga", 0.6667, 0.8333, 0.1103], ["Ga", 0.5, 0.0, 0.1103], ["Ga", 0.6667, 0.3333, 0.1103], ["Ga", 0.8333, 0.6667, 0.1103], ["Ga", 0.8333, 0.1667, 0.1103], ["N", 0.1667, 0.6667, 0.1239], ["N", 0.3333, 1.0, 0.1239], ["N", 0.1667, 0.1667, 0.1239], ["N", 0.3333, 0.5, 0.1239], ["N", 0.5, 0.8333, 0.1239], ["N", 0.5, 0.3333, 0.1239], ["N", 0.6667, 0.6667, 0.1239], ["N", 0.8333, 1.0, 0.1239], ["N", 0.6667, 0.1667, 0.1239], ["N", 0.8333, 0.5, 0.1239], ["N", 0.0, 0.8333, 0.1239], ["N", 1.0, 0.3333, 0.1239], ["Ga", 0.1667, 0.6667, 0.1654], ["Ga", 0.3333, 1.0, 0.1654], ["Ga", 0.1667, 0.1667, 0.1654], ["Ga", 0.3333, 0.5, 0.1654], ["Ga", 0.5, 0.8333, 0.1654], ["Ga", 0.5, 0.3333, 0.1654], ["Ga", 0.6667, 0.6667, 0.1654], ["Ga", 0.8333, 1.0, 0.1654], ["Ga", 0.6667, 0.1667, 0.1654], ["Ga", 0.8333, 0.5, 0.1654], ["Ga", 0.0, 0.8333, 0.1654], ["Ga", 1.0, 0.3333, 0.1654], ["N", 0.0, 0.5, 0.179], ["N", 0.1667, 0.8333, 0.179], ["N", 0.0, 0.0, 0.179], ["N", 0.1667, 0.3333, 0.179], ["N", 0.3333, 0.6667, 0.179], ["N", 0.3333, 0.1667, 0.179], ["N", 0.5, 0.5, 0.179], ["N", 0.6667, 0.8333, 0.179], ["N", 0.5, 0.0, 0.179], ["N", 0.6667, 0.3333, 0.179], ["N", 0.8333, 0.6667, 0.179], ["N", 0.8333, 0.1667, 0.179], ["Ga", 0.0, 0.5, 0.2206], ["Ga", 0.1667, 0.8333, 0.2206], ["Ga", 0.0, 0.0, 0.2206], ["Ga", 0.1667, 0.3333, 0.2206], ["Ga", 0.3333, 0.6667, 0.2206], ["Ga", 0.3333, 0.1667, 0.2206], ["Ga", 0.5, 0.5, 0.2206], ["Ga", 0.6667, 0.8333, 0.2206], ["Ga", 0.5, 0.0, 0.2206], ["Ga", 0.6667, 0.3333, 0.2206], ["Ga", 0.8333, 0.6667, 0.2206], ["Ga", 0.8333, 0.1667, 0.2206], ["N", 0.1667, 0.6667, 0.2342], ["N", 0.3333, 1.0, 0.2342], ["N", 0.1667, 0.1667, 0.2342], ["N", 0.3333, 0.5, 0.2342], ["N", 0.5, 0.8333, 0.2342], ["N", 0.5, 0.3333, 0.2342], ["N", 0.6667, 0.6667, 0.2342], ["N", 0.8333, 1.0, 0.2342], ["N", 0.6667, 0.1667, 0.2342], ["N", 0.8333, 0.5, 0.2342], ["N", 0.0, 0.8333, 0.2342], ["N", 1.0, 0.3333, 0.2342], ["H", 0.3333, 1.0, 0.2558], ["H", 0.1667, 0.1667, 0.2558], ["H", 0.3333, 0.5, 0.2558], ["H", 0.5, 0.8333, 0.2558], ["H", 0.6667, 0.6667, 0.2558], ["H", 0.6667, 0.1667, 0.2558], ["H", 0.8333, 0.5, 0.2558], ["H", 0.0, 0.8333, 0.2558], ["H", 1.0, 0.3333, 0.2558], ["O", 0.9175, 0.2582, 0.9096], ["Ta", 0.4975, 0.1395, 0.6579], ["Ta", 0.5348, 0.6056, 0.7838], ["O", 0.6304, 0.2989, 0.9619], ["Ta", 0.0057, 0.1668, 0.6597], ["O", 0.6857, 0.3202, 0.6341], ["O", 0.7568, 0.427, 0.7792], ["O", 0.1171, 0.1323, 0.9141], ["O", 0.4249, 0.7197, 0.7759], ["O", 0.285, 0.8469, 0.794], ["O", 0.3914, 0.1828, 0.6339], ["Ta", 0.7347, 0.082, 0.7613], ["O", 0.3, 0.6231, 0.635], ["O", 0.5042, 0.4293, 0.7864], ["O", 0.9952, 0.0353, 0.634], ["Sn", 0.5089, 0.6819, 0.8569], ["Ta", 0.6778, 0.9974, 0.8971], ["O", 0.9451, 0.5435, 0.6765], ["O", 0.692, 0.493, 0.6844], ["O", 0.5279, 0.6145, 0.7425], ["O", 0.9185, 0.9217, 0.748], ["O", 0.141, 0.3287, 0.6327], ["O", 0.1336, 0.5388, 0.798], ["O", 0.0731, 0.4147, 0.8689], ["O", 0.164, 0.2962, 0.7338], ["Ta", 0.6831, 0.6651, 0.9445], ["O", 0.2163, 0.7498, 0.6884], ["O", 0.3422, 0.7117, 0.9625], ["O", 0.3559, 0.0385, 0.6847], ["O", 0.979, 0.4522, 0.7432], ["O", 0.4748, 0.0079, 0.9616], ["O", 0.3449, 0.6045, 0.8828], ["O", 0.8634, 0.211, 0.6355], ["Ta", 0.8787, 0.3488, 0.8775], ["O", 0.9696, 0.6534, 0.7854], ["O", 0.2045, 0.265, 0.6748], ["O", 0.7474, 0.139, 0.8644], ["O", 0.1904, 0.7192, 0.9141], ["O", 0.4246, 0.5901, 0.8179], ["O", 0.3447, 0.8934, 0.7362], ["Ta", 0.0468, 0.0969, 0.7304], ["O", 0.029, 0.8394, 0.9172], ["O", 0.4959, 0.8694, 0.9134], ["Ta", 0.9467, 0.4689, 0.7813], ["Ta", 0.5939, 0.5183, 0.7168], ["O", 0.5944, 0.6265, 0.9092], ["O", 0.0222, 0.0175, 0.9616], ["O", 0.3649, 0.1284, 0.7779], ["O", 0.7304, 0.7121, 0.7872], ["O", 0.0849, 0.797, 0.7406], ["O", 0.7305, 0.3969, 0.8768], ["O", 0.9758, 0.5333, 0.8985], ["Ta", 0.307, 0.7054, 0.8101], ["O", 0.4982, 0.8019, 0.6956], ["O", 0.4447, 0.4682, 0.6323], ["Ta", 0.5062, 0.1823, 0.9346], ["O", 0.6252, 0.8034, 0.6343], ["O", 0.0255, 0.8239, 0.6859], ["O", 0.8717, 0.3625, 0.8366], ["O", 0.739, 0.748, 0.6859], ["Ta", 0.7354, 0.1767, 0.8225], ["O", 0.5347, 0.3534, 0.734], ["Sn", 0.1066, 0.4242, 0.7183], ["Ta", 0.1562, 0.0137, 0.9342], ["O", 0.5492, 0.5136, 0.9636], ["O", 0.1673, 0.7844, 0.6331], ["O", 0.4475, 0.8073, 0.8373], ["O", 0.8603, 0.261, 0.789], ["O", 0.6726, 0.8085, 0.9625], ["O", 0.1971, 0.5106, 0.6798], ["O", 0.7877, 0.5828, 0.9174], ["Ta", 0.2291, 0.9485, 0.7697], ["O", 0.8424, 0.1445, 0.9635], ["O", 0.8989, 0.1441, 0.7399], ["O", 0.6617, 0.8606, 0.8718], ["O", 0.9931, 0.5415, 0.96], ["O", 0.3269, 0.0102, 0.919], ["O", 0.4498, 0.5011, 0.69], ["Ta", 0.9866, 0.6563, 0.9316], ["O", 0.9965, 0.4873, 0.632], ["O", 0.7866, 0.6366, 0.7335], ["O", 0.1851, 0.6839, 0.8462], ["O", 0.8413, 0.6718, 0.6354], ["Ta", 0.4254, 0.7758, 0.7348], ["O", 0.6273, 0.1606, 0.7534], ["Ta", 0.8983, 0.753, 0.7644], ["O", 0.198, 0.0484, 0.7314], ["Ta", 0.3511, 0.8452, 0.938], ["O", 0.124, 0.3105, 0.9591], ["O", 0.2678, 0.6027, 0.7314], ["O", 0.6705, 0.2226, 0.6811], ["Ta", 0.1766, 0.6021, 0.8798], ["O", 0.6212, 0.1393, 0.9127], ["Ta", 0.8364, 0.341, 0.6608], ["Ta", 0.8516, 0.6629, 0.6738], ["O", 0.0046, 0.0592, 0.6932], ["O", 0.9592, 0.3011, 0.685], ["Ta", 0.9783, 0.1715, 0.9369], ["O", 0.6223, 0.9076, 0.7445], ["O", 0.3255, 0.1514, 0.9598], ["O", 0.8133, 0.9926, 0.918], ["O", 0.7913, 0.0278, 0.6726], ["Sn", 0.5607, 0.283, 0.774], ["Ta", 0.6312, 0.4816, 0.8904], ["Ta", 0.6557, 0.8484, 0.6723], ["O", 0.5828, 0.5471, 0.8579], ["Ta", 0.1516, 0.6376, 0.6552], ["O", 0.859, 0.6915, 0.9626], ["Ta", 0.3149, 0.4459, 0.6602], ["Ta", 0.1946, 0.8919, 0.7063], ["O", 0.5087, 0.0078, 0.636], ["O", 0.0704, 0.9203, 0.7869], ["O", 0.5912, 0.2005, 0.8136], ["O", 0.1667, 0.8356, 0.9598], ["O", 0.4985, 0.3197, 0.9098], ["O", 0.7013, 0.0157, 0.8004]]}, "definitions": "The barrier for holes is the channel's valence edge less the insulator's, and that for electrons is the insulator's conduction edge less the channel's. By our own rule, the glass's valence edge passes over one filled level for every 20 anions, which in oxides usually puts it 0.2 to 0.7 eV under the highest, and with nitrogen can put it further. Its conduction edge passes over up to as many empty levels that are spread over fewer than ten atoms.", "run_times": ["r²SCAN and HSE06 on the channel's crystal (4 atoms): 11 s on 16 vCPUs (Intel Xeon).", "melt, quench and vibrations of the glass with PET-MAD, 6 runs (100 atoms): 911 to 2,819 s each on 4 vCPUs (AMD EPYC, Intel Xeon).", "r²SCAN relaxation of the glass in the DFT code, 6 runs (100 atoms): 251 to 577 s each on 16 vCPUs (Intel Xeon).", "levels of the glass in the DFT code, once with HSE06 and twice with dielectric-dependent PBE0, 6 runs (100 atoms): 369 to 763 s each on 16 vCPUs (Intel Xeon).", "melt and quench of the insulator on the channel with PET-MAD, 10 runs (284 atoms): 1,287 to 4,388 s each on 16 vCPUs (AMD EPYC).", "r²SCAN relaxation of the stack in the DFT code, 10 runs (374 atoms): 562 to 1,865 s each on 16 vCPUs (Intel Xeon)."]}